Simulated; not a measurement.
{"property": "capture of carriers at a defect's level", "host": "monoclinic ZrO₂", "formula": "ZrO2", "space_group": "P2_1/c", "defect": "Si on a site of Zr", "symbol": "Si_Zr", "level": "(-1/-2)", "series": ["Capture at the levels of Si_Zr in monoclinic ZrO₂", "Capture at the (-1/-2) level of Si_Zr in monoclinic ZrO₂, alone and with a neighbouring defect", "Capture at the (-1/-2) level of defects on a site of Zr in monoclinic ZrO₂", "Capture at the (-1/-2) level of Si on a cation's site, in several hosts"], "method": "Every value is calculated by DFT, and not measured, in our plane-wave PAW DFT code. Each is under its method's name: the screened hybrid HSE06; DD-r²SCAN, which is r²SCAN with a share of 1/ε∞ = 0.206 of unscreened exact exchange; the middle-range hybrid HISS; or plain r²SCAN, whose gap is too narrow. The cell has 144 sites, on r²SCAN's lattice, with one mean-value k-point and smooth cutoffs centred on 510 eV (HSE06 and HISS) and 540 eV (DD-r²SCAN and r²SCAN). Each charge's start came from a search of many sites, shapes and spins in r²SCAN and HSE06, on an earlier build. HSE06 relaxed those starts. To find two states that a downhill path joins, one charge's structure is then given the other charge and relaxed. Each method relaxed both states at those spins, and followed each along the line through the minima, with closed shells kept unpolarised. Lower electronic states were searched for at both minima's structures, and not at the other points. The points take a looser SCF tolerance than the default, which moved a test's energy by under 0.2 meV. Where the carrier leaves its orbital on the defect, the difference of the two curves is extended as a straight line. Levels have Kumagai and Oba's correction (Phys. Rev. B 89, 195205), and count from that method's own band edges. The ions beyond the cell are added, as a second vibration that a point charge displaces, to the relaxation energies, Huang–Rhys factors, light, barriers and cross-sections. Cross-sections follow Alkauskas, Yan and Van de Walle (Phys. Rev. B 90, 075202), on each method's anharmonic curves. All take HSE06's electron–phonon coupling with the bands within 26 meV of the edge, uncorrected for the cell's charge, and a point charge's Sommerfeld factor at HSE06's harmonic mean mass. That analysis is by our own code. There is no spin–orbit coupling, dispersion term, vibrational entropy or narrowing of the gap by vibrations.", "lab_check": {"result": "This kind missed most of the marks that were set before it was compared with measurements. Only its levels passed. The figures are HSE06's, mostly for Si, Ge and GaN, and no gate oxide or silicon nitride was checked.", "levels": "Passed in HSE06 and DD-r²SCAN, and missed in the other two. 55 of 57 were found, and missed by 0.13 eV on average (10% of the gap), and by up to 0.67. DD-r²SCAN's missed by 0.13, HISS's by 0.18 and r²SCAN's by 0.28. Differences within a host missed by 0.14 eV, which is 90% of their mean size, though those over 0.2 eV had the right sign in 93% of pairs. The only three in oxides (Ga₂O₃ and ZnO) were all about 0.4 eV too shallow (34 to 71% of their depth). HSE06's gaps of GaN and AlN are 8% too narrow, and the other hybrids' 5 to 16% too wide. Oxides' gaps may be further off.", "relaxation_energies": "Missed. 20 were too large by 0.17 eV on average (53% of the measured mean), as an offset and not a factor, and the other hybrids' were larger still. In GaN about 0.07 eV of that comes from how the measured ones are defined. Changes within a host were good to 28%, and those over 0.1 eV had the right sign in 96% of pairs. Ten phonon energies were 37% too low, largely as they leave out the ions beyond the cell.", "light": "Missed. All 16 energies were too low, by 0.45 eV on average (17%; DD-r²SCAN's missed by 12% and HISS's by 11%) and by up to 1.3 in ZnO, though changes over 0.2 eV within a host all had the right sign. Ten widths in GaN were within 11% on average, but their order was unreliable.", "cross_sections": "Missed badly. 30 of 44 got a value. The 16 that release under three times their relaxation energy were off by a median factor of 10, and by up to 10⁵. The other 14 were off by a median factor of about 6,000, and by up to 10¹⁰ or more, nearly all too low, as were all 7 at attractive centres.", "barriers": "Missed. The cross-sections' own had a value for only 11, which missed by 0.02 eV on average, or as much as their size. Of the 16 classical barriers on the curves, 8 were under 0.1 eV, and the rest were 0.12 to 2.3 eV. So a high barrier or a small cross-section here doesn't show that the real capture is slow."}, "known_error": "A random sample, of 69 levels of 25 defects, was repeated in HSE06 in a cell about twice as large, at one k-point. In gaps over 2 eV the levels moved by 0.3% of the gap on average, the relaxation energies by 1.5% of their mean and the barriers by 5% of theirs. In narrower gaps those were 1.3%, 7% and 27%, the last mostly in a few cases. Cross-sections typically moved under twofold, but at worst by over 10⁵ (in Ge). By the later, fuller set of those repeats, about one in nine distances between the minima, and one in seven Huang–Rhys factors, moved by 10% or more. Searching 26 crossings in all coordinates changed their barriers by about 20% of their mean, and lowered 5 by over 0.1 eV. In a small cell, VASP's HSE06 repeated 172 sums of the two relaxation energies to 0.3% of their mean in the wider gaps, and to 0.5% in the narrower. In one more it ended in another electronic state, and was 55% higher. A barrier that rests on an extended curve is rough. Searching 61 defects again, with three times the random moves, found a lower state at 7 of their 183 stable charges (4%).", "definitions": "Q is the mass-weighted distance along the straight line from the higher charge's minimum (x = 0) to the lower's (x = 1). A charge's relaxation energy is its energy at the other's structure above its own minimum. Its phonon energy is from the cell's curvature along Q about that minimum, and its Huang–Rhys factor counts the phonons in its relaxation. A barrier on the curves is the least classical energy at which the two states meet, with the carrier at its band's edge. Tunnelling or a crossing off the line can make a real activation energy far lower, and a repulsive centre's field adds to it. Marcus's is (released − λ)²/4λ, for the mean relaxation energy λ, where the two are within twofold. A capture is inverted if it releases more than the final charge's relaxation energy. Light's energies are vertical ones, between the level and that band's edge. They're given where they lie in the gap and both charges keep the carrier on the defect, and don't show that it glows. A width is at half height, for a Gaussian. It takes one vibration along the line for all those in the cell, and so is narrower than they would give wherever soft and stiff ones both take part. A cross-section is for direct capture by many phonons alone, into one final structure, and is the coefficient over √(3kT/m), with the density-of-states mass. It leaves out capture through excited or hydrogen-like states, other vibrations, Auger capture and light, so a real one can be far larger. The carrier is taken to be in its band, though many oxides trap holes by themselves. A host's atom between the sites, with an empty site beside it, has sometimes just swung aside by about 1 Å, with its bonds whole. A small v is a vacancy.", "notes_with_values_in_HSE06_unless_they_name_another_method": ["In this host HSE06 traps a hole with no defect, about 0.18 eV from its band's edge. So a defect binds one only by as much as its level is deeper than that.", "Some of these results are doubtful; see the notes after them."], "band_gap_eV": {"HSE06": 5.29, "DD-r²SCAN": 6.01, "HISS": 6.14, "r²SCAN": 4.15}, "level_above_valence_band_eV": {"HSE06": 4.86, "DD-r²SCAN": 5.46, "HISS": 5.68, "r²SCAN": 4.2}, "distance_between_the_minima_u½Å": {"HSE06": 1.72, "DD-r²SCAN": 1.73, "HISS": 1.76, "r²SCAN": 1.57}, "longest_move_of_an_atom_Å": {"HSE06": 0.14, "DD-r²SCAN": 0.14, "HISS": 0.14, "r²SCAN": 0.12}, "part_of_each_relaxation_energy_from_ions_beyond_the_cell_eV": 0.27, "states": [{"charge": -1, "net_spin_μB": 1, "structure_in_HSE06": "One Si lies 0.66 Å from a 7-fold site of Zr, with 3 O at 1.66 to 1.69 Å.", "relaxation_energy_eV": {"HSE06": 1.19, "DD-r²SCAN": 1.22, "HISS": 1.33, "r²SCAN": 0.97}, "phonon_energy_meV": {"HSE06": 52, "DD-r²SCAN": 53, "HISS": 55, "r²SCAN": 50}, "Huang_Rhys_factor": {"HSE06": 21.0, "DD-r²SCAN": 21.0, "HISS": 22.0, "r²SCAN": 17.0}}, {"charge": -2, "net_spin_μB": 0, "structure_in_HSE06": "One Si lies 0.52 Å from a 7-fold site of Zr, with 3 O at 1.76 to 1.81 Å.", "relaxation_energy_eV": {"HSE06": 0.91, "DD-r²SCAN": 0.94, "HISS": 1.07, "r²SCAN": 0.65}, "phonon_energy_meV": {"HSE06": 46, "DD-r²SCAN": 46, "HISS": 49, "r²SCAN": 40}, "Huang_Rhys_factor": {"HSE06": 17.0, "DD-r²SCAN": 18.0, "HISS": 20.0, "r²SCAN": 13.0}}], "electron_capture": {"reaction": "Si_Zr(-1) + e⁻ → Si_Zr(-2)", "centre": "repulsive", "energy_released_eV": {"HSE06": 0.43, "DD-r²SCAN": 0.55, "HISS": 0.46, "r²SCAN": -0.04}, "barrier_on_the_curves_eV": {"HSE06": 0.08, "DD-r²SCAN": 0.05}, "Marcus's_barrier_eV": {"HSE06": 0.09, "DD-r²SCAN": 0.07, "HISS": 0.11, "r²SCAN": 0.22}, "absorbed_light_that_frees_the_carrier_eV": {"HSE06": 1.62, "DD-r²SCAN": 1.77, "HISS": 1.79, "r²SCAN": 0.93}, "direct_multiphonon_cross_section_at_300_K_cm²": {"HSE06": 7.1e-17, "DD-r²SCAN": 1.9e-16, "HISS": 2.4e-17, "r²SCAN": 1.6e-19}, "its_range_among_the_hybrids_in_decades": 0.9, "in_HSE06": {"coupling_eV_per_u½Å": 0.087, "coupling_taken_at": "Si_Zr(-2)", "Sommerfeld_factor_at_300_K": 0.012, "coefficient_at_300_K_cm³_per_s": 4.8e-10, "cross_section_cm²": {"150 K": 1.3e-17, "450 K": 1.8e-16}, "its_activation_energy_near_300_K_eV": 0.06}}, "hole_capture": {"reaction": "Si_Zr(-2) + h⁺ → Si_Zr(-1)", "centre": "attractive", "energy_released_eV": {"HSE06": 4.86, "DD-r²SCAN": 5.46, "HISS": 5.68, "r²SCAN": 4.2}, "barrier_rests_on_an_extended_curve_in": "r²SCAN", "barrier_on_the_curves_eV": {"HSE06": "over 2.5", "DD-r²SCAN": "over 2.5", "HISS": "over 2.5"}, "Marcus's_barrier_eV": {"HSE06": "over 2.5", "DD-r²SCAN": "over 2.5", "HISS": "over 2.5", "r²SCAN": "over 2.5"}, "emitted_light_eV": {"HSE06": 3.67, "DD-r²SCAN": 4.24, "HISS": 4.35, "r²SCAN": 3.23}, "its_width_at_0_K_eV": {"HSE06": 0.63, "DD-r²SCAN": 0.65, "HISS": 0.67, "r²SCAN": 0.59}, "doubts_on_the_cross_section": "In HSE06 the capture releases over three times its relaxation energy, where one vibration gives far too little, and other routes usually take over. An attractive centre often captures much faster through its hydrogen-like states.", "direct_multiphonon_cross_section_at_300_K_cm²": {"HSE06": "under 1e-24", "DD-r²SCAN": "under 1e-24", "HISS": "under 1e-24", "r²SCAN": "under 1e-24"}, "in_HSE06": {"coupling_eV_per_u½Å": 0.016, "coupling_taken_at": "Si_Zr(-2)", "Sommerfeld_factor_at_300_K": 26.0}}, "agreement_between_methods": {"the_level_lies": {"in the gap's upper half": "HSE06, DD-r²SCAN and HISS", "outside the gap": "r²SCAN"}, "the_lower_barrier_on_the_curves_is": {"the electron's": "HSE06, DD-r²SCAN, HISS and r²SCAN"}, "the_electron's_capture_is": {"not inverted": "HSE06, DD-r²SCAN, HISS and r²SCAN"}, "the_hole's_capture_is": {"inverted": "HSE06, DD-r²SCAN, HISS and r²SCAN"}, "range_of_λ_among_the_hybrids_as_percent_of_its_mean": 14}, "atoms_in_HSE06": {"orbital_that_takes_the_carrier": "By Löwdin's projections at x = 0.5 and one k-point, which can make like atoms differ, it has 61% on Si1 (mostly s), and 2% on the half of the atoms that is furthest from the defect.", "bonds_and_near_distances_that_change_most_Å_from_-1_to_-2": ["O3–Si1 1.686 → 1.815", "O2–Si1 1.666 → 1.772", "O1–Si1 1.660 → 1.759", "O2–Zr1 2.202 → 2.123", "O1–Zr3 2.133 → 2.061", "Zr2–O3 2.150 → 2.095"], "columns": "atom | place at x = 0, in Å from the defect's middle | move to x = 1, in Å | moments at x = 0 and 1, in μB | Bader charges likewise", "nearest_atoms": ["Si1 | 0.00 0.00 0.00 | -0.11 0.05 -0.08 | 0.56 0.00 | 2.51 1.86", "O1 | 0.61 -1.26 -0.90 | 0.04 -0.05 -0.02 | 0.06 0.00 | -1.54 -1.51", "O2 | 1.19 1.17 0.08 | 0.10 -0.04 0.00 | 0.06 0.00 | -1.53 -1.49", "O3 | 0.22 -0.53 1.58 | 0.02 -0.04 0.01 | 0.05 0.00 | -1.53 -1.49", "O4 | -2.29 -1.06 0.94 | -0.09 -0.04 0.06 | 0.03 0.00 | -1.36 -1.35", "O5 | -1.35 1.79 -1.74 | -0.06 0.07 -0.07 | 0.04 0.00 | -1.34 -1.33", "Zr1 | 1.96 0.65 2.07 | -0.04 -0.03 -0.04 | 0.01 0.00 | 2.71 2.70", "Zr2 | -1.09 -2.00 2.44 | 0.02 0.03 -0.01 | 0.01 0.00 | 2.73 2.71", "Zr3 | 2.35 -2.46 -0.61 | -0.01 0.01 0.00 | 0.01 0.00 | 2.72 2.71"]}, "curves_in_HSE06": {"columns": "x | Q in u½Å | the cell's energy in eV above its own minimum, of Si_Zr(-1) | of Si_Zr(-2). Brackets mark a point that the curve leaves out, as one charge's electrons are changing their state there or before it, and a dash one that wasn't obtained.", "points": ["-1.73 | -2.98 | 2.384 | –", "-1.21 | -2.09 | 1.367 | (2.248)", "-0.79 | -1.35 | 0.596 | (1.647)", "-0.38 | -0.66 | 0.143 | (1.108)", "0.00 | 0.00 | 0.000 | 0.639", "0.25 | 0.43 | 0.060 | 0.379", "0.50 | 0.86 | 0.236 | 0.176", "0.75 | 1.29 | 0.524 | 0.045", "1.00 | 1.72 | 0.918 | 0.000", "1.44 | 2.48 | 1.849 | 0.147", "1.89 | 3.26 | 3.075 | 0.598", "2.37 | 4.08 | 4.617 | 1.389", "2.89 | 4.98 | 6.503 | 2.583"]}, "host_crystal": {"primitive_cell_Å": ["5.1534 0.0000 -0.0098", "0.0000 5.2249 0.0000", "-0.8617 0.0000 5.2606"], "supercell_matrix": [[-1, -2, -1], [1, -2, 1], [-2, 1, 1]], "nearest_image_Å": 12.5, "means_over_directions_in_r²SCAN": {"optical_permittivity": 4.86, "static_permittivity": 20.1, "mean_longitudinal_optical_phonon_meV": 87}, "masses_of_one_band_and_valley_in_HSE06": {"electron": {"density_of_states": 3.1, "harmonic_mean": 1.4}, "hole": {"density_of_states": 3.3, "harmonic_mean": 2.6}}}, "notes_on_the_results": {"notes_with_values_in_HSE06_unless_they_name_another_method": ["At the other charge's structure Si_Zr(-2) has a lower electronic state than the one whose values are given: by 0.12 eV in DD-r²SCAN (net spin 0 μB), 0.10 eV in HISS (net spin 0 μB) and 0.14 eV in r²SCAN (net spin 0 μB).", "In r²SCAN the level lies outside the gap, so one of the two charges would give up its carrier to a band."]}, "run_times": ["HSE06 relaxation and search for lower electronic states in our DFT code, 3 runs (144 atoms): 20 to 28 s each on one H200.", "HSE06 in our DFT code: both charges' relaxations, the points of both curves, and the searches for lower electronic states (144 atoms): 164 s on one H200.", "HSE06 relaxation of the perfect supercell, and band edges in the primitive cell, in our DFT code (144 atoms): 16 s on one H200.", "HSE06 electron–phonon couplings with the band edges in our DFT code (144 atoms): 58 s on one H200.", "DD-r²SCAN in our DFT code: both charges' relaxations, the points of both curves, and the searches for lower electronic states (144 atoms): 207 s on one H200.", "DD-r²SCAN relaxation of the perfect supercell, and band edges in the primitive cell, in our DFT code (144 atoms): 24 s on one H200.", "HISS in our DFT code: both charges' relaxations, the points of both curves, and the searches for lower electronic states (144 atoms): 193 s on one H200.", "HISS relaxation of the perfect supercell, and band edges in the primitive cell, in our DFT code (144 atoms): 33 s on one H200.", "r²SCAN in our DFT code: both charges' relaxations, the points of both curves, and the searches for lower electronic states (144 atoms): 515 s on 32 vCPUs (AMD EPYC).", "r²SCAN relaxation of the perfect supercell, and band edges in the primitive cell, in our DFT code (144 atoms): 12 s on 32 vCPUs (AMD EPYC)."]}